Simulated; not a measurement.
{"formula": "Mg2Pt5Sn", "space_group": "Pbam", "property": "Mössbauer parameters", "of": {"nucleus": "119Sn"}, "method": {"name": "r²SCAN", "program": "dft", "known_error": "In our tests its isomer shifts missed 27 measured ones by 0.12 mm/s on average, and its splittings were typically a quarter off, and too large for tin(II)."}, "notes": ["The parameters are for atoms at rest. Velocities are for the γ ray of 23.87 keV. The splitting has the sign of eQVzz, for the excited level's tabulated quadrupole moment Q of −132 mb (Stone, IAEA, INDC(NDS)-0833, 2021).", "The isomer shift is against CaSnO₃ or SnO₂, from the density at the nucleus by a straight line that is fitted to the measured shifts of 27 sites. How well it ranks similar crystals hasn't been tested.", "Spin–orbit coupling is left out, which can move the gradients at and beside Pt and Sn. In our tests it moved some heavy elements' by next to nothing, and Bi's in Bi₂Se₃ by over half."], "values": {"sites": {"Sn": {"isomer_shift_mm_per_s": 1.24, "quadrupole_splitting_mm_per_s": -0.64, "Vzz_1e21_V_per_m2": 7.53, "asymmetry": 0.33, "Vzz_axis": "at 75° to its shortest bond (to Pt)"}}}, "structure": {"cell": {"a": 5.607, "b": 11.052, "c": 4.087}, "sites": [["Mg", "4g", 0.197, 0.1399, 0], ["Pt", "2b", 0, 0, 0.5], ["Pt", "4g", 0.2192, 0.3841, 0], ["Pt", "4h", 0.0435, 0.7462, 0.5], ["Sn", "2d", 0, 0.5, 0.5]], "relaxed_in": "r²SCAN", "starting_structure": "a calculated one from the Alexandria database"}, "ground_state": {"method": "r²SCAN", "program": "dft", "energy_above_hull_meV_per_atom": 0, "magnetic_order": "none"}, "notes_on_the_results": {"notes": ["By Löwdin's projections, Sn's valence shell holds 1.40 s and 3.10 p electrons, of which the p orbital along the axis of Vzz holds 1.00 electrons, and the two across it 1.05 each on average. These counts move charge from anions to cations, so they compare only between sites with like neighbours, and to about 0.03 electron. In our tests an imbalance of under 0.2 electron followed the gradient poorly. In a few test crystals an s electron was worth about +3.6 mm/s of shift, and a p electron −0.4."]}, "run_times": {"this_property": ["r²SCAN single point with electric field gradients, 2 runs (16 atoms): 14 s (378 k-points) and 20 s (704 k-points) on 16 vCPUs (AMD EPYC).", "r²SCAN single point (16 atoms, 378 k-points): 20 s on 16 vCPUs (AMD EPYC).", "Together these used 14 vCPU-minutes."]}}